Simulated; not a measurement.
{"formula": "LiNb0.5Ta0.5O3", "space_group": "R3c", "property": "random alloy", "of": {"alloy": "LiNb1-xTaxO3", "x": 0.5}, "method": {"name": "r²SCAN on a special quasirandom cell of 120 atoms, at 0 K and without the entropy of mixing; the gap is HSE06's without spin–orbit coupling, self-consistent on one k-point, plus what a dense mesh adds in the end members, and with degenerate band edges averaged", "program": "The DFT code, and icet 4.0 for the arrangement", "known_error": "In our tests on 35 oxides of early transition metals to which it gave over 4 eV, HSE06's gap was always wider than the measured one, mostly an edge of absorption, by 1.0 eV on average; in 15 alloys, mostly of tetrahedral semiconductors, its bowing was 0.2 eV off on average."}, "notes": ["A point with no name holds a band edge of an end member, and in the alloy may lie on a valley's slope.", "The distances are means over each shared site's 6 nearest atoms.", "The formation energy is relative to bcc Li, bcc Nb, bcc Ta and O₂ molecules.", "Our list of phases has no other structure of this formula, so none was compared.", "Coordinates of k are in the reciprocal axes of the conventional cell."], "caution": "Some of these results are doubtful; see the notes after them.", "structure": {"cell": {"a": 5.137, "c": 13.841}, "sites": [["Li", "6a", 0, 0, 0], [{"Nb": 0.5, "Ta": 0.5}, "6a", 0, 0, 0.2174], ["O", "18b", 0.0461, 0.3437, 0.2833]], "relaxed_in": "r²SCAN", "starting_structure": "one between the relaxed LiNbO3 and LiTaO3, both begun in the structure of LiNbO3, which is a measured one from the Crystallography Open Database"}, "values": {"band_gap_eV": 5.1, "band_gap_with_spin_orbit_eV": 5.05, "gap_type": null, "valence_top_at": "near k = (0, 0, 0.43)", "conduction_bottom_at": "Γ", "least_direct_gap_eV": 5.11, "gaps_to_the_conduction_edge_at_other_points_eV": {"near k = (0.23, 0.38, 1)": 5.16, "zone-boundary point k = (0, 0.5, 1)": 5.17, "near k = (0, 0.12, 0.01)": 5.17, "near k = (0.26, 0.27, 0.64)": 5.21, "near k = (0.23, 0.13, 0.13)": 5.29}, "bowing_at_this_x_eV": 0.67, "bowing_with_spin_orbit_eV": 0.58, "end_members_gaps_in_this_structure_eV": {"LiNbO3": 5.03, "LiTaO3": 5.44}, "mixing_energy_meV_per_atom": 1.3, "interaction_parameter_eV_per_shared_site": 0.026, "formation_energy_eV_per_atom": -2.87, "density_g_per_cm3": 6.04, "volume_Å3_per_atom": 10.54, "volume_above_vegards_law_percent": 0.0, "mean_nearest_neighbour_distances_Å": {"Nb–O": 2.0, "Ta–O": 2.0}}, "ground_state": {"method": "r²SCAN", "program": "dft", "energy_above_hull_meV_per_atom": 1}, "notes_on_the_results": {"notes": ["The direct and indirect gaps are too close to tell which is the smaller.", "The gap with spin–orbit coupling is HSE06's, less the 0.05 eV that the coupling takes from r²SCAN's gap in this cell.", "The bowing is of the gap from near k = (0, 0, 0.43) to Γ, which is 5.09 eV in LiNbO3 and 5.44 in LiTaO3.", "The structure is the supercell's average, in LiNbO3's symmetry, and the atoms lie up to 0.04 Å from its sites. A learned potential took the relaxation's first steps, and DFT finished it."]}, "run_times": {"this_property": ["r²SCAN single point, 6 runs (10 atoms): from 4 s (432 k-points) to 12 s (96 k-points) on 4 vCPUs, summing to 54 s.", "r²SCAN relaxation, 2 runs (10 atoms, 108 k-points): 10 s (6 steps) and 14 s (8 steps) on 4 vCPUs (AMD EPYC).", "r²SCAN relaxation (120 atoms, 2×2×2 k-mesh, 6 steps): 4.0 min on 16 vCPUs (AMD EPYC).", "r²SCAN single point with band energies, 8 runs (10 atoms): from 2 s (108 k-points, bands at 4 k-points) to 14 s (108 k-points, bands at 66 k-points) on 4 vCPUs, summing to 55 s.", "r²SCAN single point with band energies (120 atoms, 1 k-point, bands at 26 k-points): 4.7 min on 16 vCPUs (AMD EPYC).", "The learned potential PET-MAD, first guess at the structure, which DFT may not use (10 atoms): 11 s on 4 vCPUs (Intel Xeon).", "The learned potential PET-MAD, relaxations of the shaken end members, with the choice of their supercell (120 atoms): 39 s on 4 vCPUs (Intel Xeon).", "HSE06 single point with band energies, 4 runs (10 atoms, bands at 7 k-points): from 15 s (12 k-points) to 62 s (4×4×4 k-mesh) on 16 vCPUs, summing to 1.9 min.", "icet and the learned potential PET-MAD, search for a special quasirandom structure, and its relaxation to start DFT from (120 atoms): 27 s on 4 vCPUs (Intel Xeon).", "r²SCAN+SOC single point with band energies, 2 runs (10 atoms, 12 k-points, bands at 7 k-points): 26 to 29 s each on 4 vCPUs (Intel Xeon).", "r²SCAN+SOC single point with band energies (120 atoms, 1 k-point, bands at 2 k-points): 6.4 min on 16 vCPUs (AMD EPYC).", "HSE06 single point with unfolded bands (120 atoms, 1 k-point, bands at 7 k-points): 21 min on 16 vCPUs (AMD EPYC).", "Together these used 11 vCPU-hours.", "Its runs, timed or not, include those on its pure end members."]}}